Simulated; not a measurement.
{"formula": "BaNbO2N", "space_group": "P4/mmm", "property": "effective masses", "method": {"name": "r²SCAN without spin–orbit coupling or phonons, as the bare bands' conductivity masses, averaged over each edge's carriers at 300 K", "program": "The DFT code and BoltzTraP2 26.3.1"}, "notes": ["A carrier's mass is the harmonic mean over directions.", "The distance to the next band is the least at one k-point, among the states within 0.1 eV of the edge."], "caution": "Some of these results are doubtful; see the notes after them.", "structure": {"cell": {"a": 4.117, "c": 4.099}, "sites": [["Ba", "1a", 0, 0, 0], ["Nb", "1d", 0.5, 0.5, 0.5], ["O", "2e", 0, 0.5, 0.5], ["N", "1c", 0.5, 0.5, 0]], "relaxed_in": "r²SCAN", "starting_structure": "a calculated one from the Open Quantum Materials Database"}, "values": {"electron_mass_mₑ": 0.48, "electron_masses_by_direction_mₑ": {"in the ab plane": 0.33, "along c": 5.3}, "electron_density_of_states_mass_mₑ": 0.83, "effective_density_of_conduction_states_at_300_K_per_cm3": 1.9e+19, "conduction_bottom_at": "Γ", "distance_to_the_next_conduction_band_eV": 0.07, "hole_mass_mₑ": 0.35, "hole_masses_by_direction_mₑ": {"in the ab plane": 0.92, "along c": 0.15}, "hole_density_of_states_mass_mₑ": 0.43, "effective_density_of_valence_states_at_300_K_per_cm3": 7e+18, "valence_top_at": "Γ", "distance_to_the_next_valence_band_eV": 0.36}, "ground_state": {"method": "r²SCAN", "program": "dft", "energy_above_hull_meV_per_atom": 88, "magnetic_order": "none"}, "notes_on_the_results": {"notes": ["The gap of these bands, 0.24 eV, is well under HSE06's with spin–orbit coupling, 1.01, so a light band's mass is probably too light.", "The remaining notes are on the crystal's structure and ground state.", "The crystal's relaxation began in space group I4/mcm with 10 atoms in the primitive cell, and ended within 0.03 Å of the higher symmetry of space group P4/mmm.", "The crystal lies 88 meV per atom above another structure of this formula, one from our own calculations in space group Pmc2_1.", "In r²SCAN, a gap as narrow as this crystal's is often half the real one, or less."], "on_the_method": {"known_error": "These bands' gap is far from HSE06's, which our tests don't cover, and a light band's mass can then be off by a factor of two or more."}}, "run_times": {"this_property": ["r²SCAN single point with band energies, 6 runs (5 atoms, 320 k-points): from 7 s (bands at 203 k-points) to 9 s (bands at 320 k-points) on 4 vCPUs (AMD EPYC), summing to 50 s.", "BoltzTraP2, band interpolation and Boltzmann transport (5 atoms, 6 bands, 743 irreducible k-points): 44 s on 4 vCPUs (AMD EPYC).", "Together these used 6.3 vCPU-minutes."]}}